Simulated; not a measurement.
{"formula": "AgRhO2", "space_group": "R-3m", "property": "point defect", "of": {"defect": "Sr on Ag's site"}, "method": {"name": "HSE06 supercell at one k-point, with the atoms held where r²SCAN left them after a search in PBEsol, and corrected for its size", "program": "VASP 6.6.1, with our DFT code for the band gap and the permittivities, and pydefect 0.10.1 for the correction", "known_error": "Twenty donors' levels were 0.13 eV from measured ones on average, but the eight deeper than 0.1 eV were 0.3 off and the worst 1.2."}, "notes": ["Charges from +1 to −1 were calculated, in a supercell of 72 atoms whose images lie 9.9 Å apart. There, at one mean-value k-point, away from Γ, VASP relaxed eight defect structures with PBEsol, and then, with r²SCAN, the best at each charge that the defect held. A relaxation stops, often at its first step in the second functional, once it is predicted to gain under 4 meV more in the first or 8 meV in the second, and that gain is counted. One that runs out of steps may have up to 50 meV left. The size correction (after Kumagai and Oba) uses a static permittivity of 11.8 to 12.4 by axis.", "Only the nearest neighbours are listed, so longer bonds may be left out.", "A shallow level's depth isn't the hybrid's own, since the model takes its mass and permittivity from the study in r²SCAN.", "The remaining notes are on the crystal's structure and ground state.", "r²SCAN puts Cu's and Ag's filled d levels too high, so such a compound's gap is typically 0.8 to 1.5 eV too narrow, and can close."], "caution": "Some of these results are doubtful; see the notes after them.", "structure": {"cell": {"a": 3.075, "c": 18.684}, "sites": [["Ag", "3a", 0, 0, 0], ["Rh", "3b", 0, 0, 0.5], ["O", "6c", 0, 0, 0.1126]], "relaxed_in": "r²SCAN", "starting_structure": "a calculated one from the Materials Project"}, "values": {"host_band_gap_eV": 2.11, "stable_charges": [1, 0], "further_charges_may_be_stable": true, "transition_levels": [{"charges": "+1/0", "above_valence_band_eV": 2.06, "below_conduction_band_eV": 0.04, "kind": "shallow donor"}]}, "ground_state": {"method": "r²SCAN", "program": "our DFT code", "energy_above_hull_meV_per_atom": 0, "magnetic_order": "none"}, "notes_on_the_results": {"notes": ["VASP then ran HSE06 on two of the defect's structures and on the perfect cell, with the atoms held. Those are the states that were stable in r²SCAN or might become so, and the hybrid hasn't tested any other charge. The valence-band top is the perfect cell's highest level, moved by r²SCAN's step from its k-point to the true top, and the gap of 2.1 eV is HSE06's by our DFT code.", "As the Fermi level rises through the gap, the defect's charge goes from +1 to 0. (+1/0) is shallow: no deeper state of its electron was found, and a hydrogen-like model with a calculated band mass of 0.47 free-electron masses binds it by roughly 0.044 eV. No negative state was found to be stable in the gap.", "Counting from the valence-band top, the study from r²SCAN's energies, in the same gap, has (+1/0) shallow, about 0.044 eV from the conduction-band bottom by a hydrogen-like model.", "At a charge of +1, it has 2 O at 2.27 Å, where Ag had 2 O at 2.10 Å, and lies 0.5 Å off the site.", "In HSE06 some of the charge is in a band at a charge of 0, so that state is left out.", "This method can miss carriers that trap themselves on low-spin Co in its oxides, so it may miss one on Rh here, and a shallow level may in truth be deep. At a charge of −1 the extra electrons spread widely from each of the search's usual starting structures that settled in PBEsol, whose conduction band lies too low. So two distorted starting structures were relaxed again at a k-point where that band lies 0.37 eV higher. None gave a settled structure with those electrons localised in the gap. A DX centre isn't ruled out.", "These further numbers aren't settled. A state at a charge of 0 isn't counted, since some of the charge is in a band. If it is counted, then by HSE06's own states, at +1 and 0, (+1/0) lies 0.07 eV inside the conduction band. The energy of so spread an electron depends on the cell. At its one k-point, the perfect crystal's lowest empty level lies 0.38 eV above the conduction-band bottom, and the electron gains up to 0.14 eV by exchange with itself."]}, "run_times": {"this_property": ["Our DFT code, r²SCAN single point (4 atoms, 256 k-points): 4 s on 4 vCPUs (AMD EPYC).", "Our DFT code, HSE06 single point with band energies (4 atoms, 432 k-points, bands at 4 k-points): 52 s on 16 vCPUs (AMD EPYC).", "Our DFT code, r²SCAN single point with band energies (4 atoms, 432 k-points, bands at 4 k-points): 4 s on 4 vCPUs (AMD EPYC).", "Our DFT code, r²SCAN DFPT Γ-point phonons, permittivity and Born charges with their ground state (4 atoms, 400 k-points, further k-points of its own for the field's response): 33 s on 4 vCPUs (Intel Xeon).", "pydefect, finite-size charge corrections, 7 runs: 2 to 3 s each on 4 vCPUs, summing to 20 s.", "Its runs, timed or not, include those on the perfect crystal, and the semilocal search for the defect's structures."]}}